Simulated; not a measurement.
{"formula": "CsAuCl3", "space_group": "I4/mmm", "property": "relaxed structure and ground state", "method": {"name": "r²SCAN", "program": "dft", "spin_orbit_shift_from": {"band gap": "r²SCAN+SOC", "formation energy": "r²SCAN+SOC"}, "in_general": "The crystal is relaxed with density functional theory in a plane-wave PAW code, using r²SCAN, a meta-GGA functional, with spin. DFT starts from a learned potential's guess (PET-MAD or PET-OMat) where that lies near the starting structure, and from the starting structure too where the guess goes far. A few collinear magnetic orders are tried wherever a moment survives, and the relaxation keeps the starting symmetry unless such an order lowers it. All this is at 0 K, for perfectly ordered crystals, without zero-point energy, spin–orbit coupling, a Hubbard U or long-range dispersion forces."}, "values": {"volume_Å3_per_atom": 30.56, "density_g_per_cm3": 4.74, "formation_energy_eV_per_atom": -1.274, "cohesive_energy_eV_per_atom": 2.87, "band_gap_eV": 0.8, "least_direct_gap_eV": 0.83, "formation_energy_with_spin_orbit_eV_per_atom": -1.274, "band_gap_with_spin_orbit_eV": 0.75, "magnetic_order": "none"}, "structure": {"cell": {"a": 7.463, "c": 10.972}, "sites": [["Cs", "4d", 0, 0.5, 0.25], ["Au", "2a", 0, 0, 0], ["Au", "2b", 0, 0, 0.5], ["Cl", "4e", 0, 0, 0.2103], ["Cl", "8h", 0.2784, 0.2784, 0]], "relaxed_in": "r²SCAN", "starting_structure": "a measured one from the Crystallography Open Database", "before_relaxation": {"space_group": "I4/mmm", "cell": {"a": 7.49, "c": 10.87}, "sites": [["Cs", "4d", 0, 0.5, 0.25], ["Au", "2a", 0, 0, 0], ["Au", "2b", 0, 0, 0.5], ["Cl", "4e", 0, 0, 0.212], ["Cl", "8h", 0.272, 0.272, 0]]}}, "measured": ["Measured at an unlisted temperature: a = 7.490 Å and c = 10.870 Å (Elliott and Pauling, Journal of the American Chemical Society, 1938; COD 1010201). Cells that old were often given in kX units, and so may be 0.2% too short. The relaxed volume is 0.2% larger. In the measured cell, the relaxed fractional coordinates put every atom within 0.07 Å of its measured place. One Au atom's 4 nearest Cl in the measured crystal lie at a mean of 2.42 Å, and in the relaxed one the same atoms lie at a mean of 2.34 Å. Either the calculation or the measurement may be at fault, since published coordinates are often much less sure than the cell."], "notes_on_the_results": {"notes": ["Relaxed CsAuCl₃: space group I4/mmm, 10 atoms in the primitive cell, 30.56 Å³ per atom, 4.74 g/cm³", "Neighbours: Cs has 12 Cl (4 at 3.76 and 8 at 3.82 Å) [CsCl₁₂ cuboctahedron]. Au1 has 6 Cl (2 at 2.31 and 4 at 2.94 Å, the nearest two 180° apart). Au2 has 6 Cl (4 at 2.34 and 2 at 3.18 Å) [AuCl₄ square]. Cl1 has 2 Au at 2.31 and 3.18 Å (180° apart) and 4 Cs at 3.76 Å. Cl2 has 2 Au at 2.34 and 2.94 Å (180° apart) and 4 Cs at 3.82 Å.", "Formation energy: −1.274 eV per atom, from bcc Cs (space group Im-3m), fcc Au (space group Fm-3m) and Cl₂ molecules.", "Magnetism: no moments survive from a start with parallel spins.", "Band gap (r²SCAN): 0.80 eV, indirect, from a point near k = (0.41, 0, 0) to a point near k = (0.5, 0, 0.07). At their nearest, the two edges' k-points lie 0.09 Å⁻¹ apart. The least direct gap is 0.83 eV, at a point near k = (0.46, 0, 0.04). Here k is in the reciprocal axes of the conventional cell.", "Band gap in r²SCAN, with spin–orbit coupling: 0.75 eV, against 0.80 eV without it. With it the least direct gap is 0.78 eV.", "In r²SCAN the coupling hardly changes the formation energy."]}, "run_times": {"this_calculation": ["r²SCAN single point, 3 runs (10 atoms): from 9 s (75 k-points) to 10 s (5×5×5 k-mesh) on 4 vCPUs (Intel Xeon), summing to 29 s.", "r²SCAN relaxation (10 atoms, 3×3×3 k-mesh, 5 steps): 15 s on 4 vCPUs (Intel Xeon).", "r²SCAN single point with band energies, 3 runs (10 atoms, 75 k-points): from 10 s (bands at 22 k-points) to 20 s (bands at 28 k-points) on 4 vCPUs (Intel Xeon), summing to 49 s.", "r²SCAN+SOC single point with band energies (10 atoms, 75 k-points, bands at 12 k-points): 19 s on 16 vCPUs (Intel Xeon).", "Together these used 11 vCPU-minutes."]}}